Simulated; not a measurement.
{"formula": "MgZnSeS", "space_group": "R3m", "property": "point defect", "of": {"defect": "Se on S's site"}, "method": {"name": "r²SCAN supercell at one k-point, searched from several starting structures in PBEsol, corrected for its size, and set against HSE06's band edges", "program": "VASP 6.6.1, with our DFT code for the band edges and the permittivity, and pydefect 0.10.1 for the correction"}, "notes": ["Charges from +2 to −2 were calculated, in a supercell of 48 atoms whose images lie 10.6 Å apart. There, at one mean-value k-point, away from Γ, VASP relaxed 17 defect structures with PBEsol, and then, with r²SCAN, the best at each charge that the defect held. A relaxation stops, often at its first step in the second functional, once it is predicted to gain under 4 meV more in the first or 8 meV in the second, and that gain is counted. One that runs out of steps may have up to 50 meV left. The size correction (after Kumagai and Oba) uses a static permittivity of 7.6 to 7.9 by axis.", "An electron that might trap itself beside it wasn't sought. Only the nearest neighbours are listed, so longer bonds may be left out. HSE06 often makes so wide a gap too narrow, by a few tenths of an eV or, in the widest, by over 2 eV, so levels may lie further from one edge or both than is given, and one just inside the true gap may be missed. The edges' error also passes into the formation energies of charged states, and of those with a shallow or localised carrier.", "The remaining notes are on the crystal's structure and ground state.", "The gap in r²SCAN is typically 20 to 30% too narrow, by our tests."], "caution": "Some of these results are doubtful; see the notes after them.", "structure": {"cell": {"a": 4.011, "c": 19.619}, "sites": [["Mg", "3a", 0, 0, 0], ["Zn", "3a", 0, 0, 0.4923], ["Se", "3a", 0, 0, 0.8683], ["S", "3a", 0, 0, 0.3731]], "relaxed_in": "r²SCAN", "starting_structure": "a calculated one from the Alexandria database"}, "values": {"host_band_gap_eV": 3.02, "stable_charges": [0], "transition_levels": [], "formation_energy_with_fermi_level_at_valence_band_top_eV": {"0": -0.07}, "formation_energy_with_fermi_level_in_mid_gap_eV": -0.07, "growth_for_these_energies": {"favours_the_defect": "most", "chemical_potentials_from_elements_at_0_K_eV": {"Se": -0.03, "S": -0.44}, "in_equilibrium_with": ["the phases into which the crystal would decompose, in its place", "solid MgS from the Materials Project", "solid MgSe from the Materials Project"]}, "opposite_growth": {"chemical_potentials_from_elements_at_0_K_eV": {"Se": 0.0, "S": -0.26}, "in_equilibrium_with": ["the phases into which the crystal would decompose, in its place", "solid ZnSe from the Materials Project", "solid ZnS from the Materials Project"], "adds_to_formation_energy_eV": 0.15}}, "ground_state": {"method": "r²SCAN", "program": "our DFT code", "energy_above_hull_meV_per_atom": 26, "magnetic_order": "none"}, "notes_on_the_results": {"notes": ["Aligned by the mean electrostatic potential, HSE06's valence-band top lies 0.36 eV below r²SCAN's, and its conduction-band bottom 0.13 eV above r²SCAN's, whose gap is 2.53 eV with the supercell's settings. Unless it is said below, a deep level stays put while those edges move, so its depth changes by that edge's shift.", "The defect is neutral at every Fermi level, with no level in the gap.", "At a charge of 0, it has 1 Zn at 2.44 Å and 3 Mg at 2.53 Å, where S had 1 Zn at 2.34 Å and 3 Mg at 2.44 Å.", "These energies put the crystal 26 meV per atom above its competing phases of other formulas, which is within the functional's error, so it is taken as level with them, which narrows the chemical potentials' range or fixes them.", "With the Fermi level at the valence-band top, the formation energy is 1.59 eV at a charge of +2. By these runs that charge is never stable, and in a larger cell the defect may not keep it.", "When neutral it costs about nothing, so it mixes freely with the host."], "on_the_method": {"known_error": "This sort of defect wasn't checked systematically, but donors' levels deeper than 0.1 eV were 0.4 eV from measured ones on average, and anion vacancies' 0.6 eV; formation energies were 0.5 eV off for Schottky and Frenkel pairs, nearly all in halides, and a like calculation of neutral oxygen vacancies was 0.8 eV off."}}, "run_times": {"this_property": ["Our DFT code, r²SCAN single point (4 atoms, 108 k-points): 4 s on 4 vCPUs (AMD EPYC).", "Our DFT code, HSE06 single point (4 atoms, 108 k-points): 11 s on 16 vCPUs (AMD EPYC).", "Our DFT code, r²SCAN single point with band energies (4 atoms, 196 k-points, bands at 4 k-points): 5 s on 4 vCPUs (AMD EPYC).", "Our DFT code, r²SCAN DFPT Γ-point phonons, permittivity and Born charges with their ground state (4 atoms, 196 k-points, further k-points of its own for the field's response): 27 s on 4 vCPUs (AMD EPYC).", "pydefect, finite-size charge corrections, 17 runs: 2 to 4 s each on 4 vCPUs (AMD EPYC), summing to 47 s.", "Its runs, timed or not, include those on the perfect crystal, and any on an element, but not those behind its hull of competing phases."]}}